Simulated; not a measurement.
{"material": "amorphous Ta₉₂Zr₈ oxide", "nominal_atomic_percent": {"O": 71.1, "Ta": 26.59, "Zr": 2.31}, "how_its_cells_were_made": "The learned potential PET-MAD-S 1.6 cooled 6 melts of about 98 atoms (starting temperature 3900 to 4400 K) at 85 to 97 K/ps, with its pressure corrected to DFT's, to 45% of their starting temperature, and then to 300 K in a few ps. VASP, in r²SCAN+rVV10 without spin, then relaxed each glass's atoms and volume at 0 K. Springs kept the hot anions from pairing. So fast a quench leaves more disorder than a real glass has, and the composition may really crystallise or unmix.", "cells": 6, "density": {"method": "The volume that VASP's r²SCAN+rVV10 gave after the learned potential's quench.", "known_error": "It was 4% from the measured density (root mean square) in 45 oxide glasses and dense films.", "g_per_cm3": 7.44}, "thermal_conductivity": {"method": "Calculated by the harmonic theory of Allen and Feldman, in r²SCAN+rVV10 without spin, by our plane-wave PAW DFT code. That relaxed each cell's atoms again at its volume, to 0.003 eV/Å, and found its force constants by perturbation theory, at 500 eV and Γ. They were interpolated to 4×4×4 wavevectors, with the long-ranged forces of the Born charges. A mode's diffusivity sums its couplings to the others by the heat flux, and we gave that sum's delta function a Gaussian's standard deviation of 1.1 to 1.2 meV, which is four spacings of the lower half of the modes. The modes have Bose–Einstein statistics, and the structure is frozen at every temperature. Anharmonicity, the long free paths of sound waves, any electrons' heat and a film's interfaces are left out.", "known_error": "It usually reads low, and it failed its check on films. For about 55 bulk oxide glasses at room temperature, it gave a median 0.8 of the measured value, and 0.65 to 1.1 for eight in ten. About a quarter of those were measured as diffusivities, which we multiplied by our own heat capacities. For 19 oxide and nitride films the median was 0.8 too, but that range was 0.5 to 1.6, and it predicted the changes between one laboratory's films no better than assuming none. In–Zn and In–Ga–Zn oxides read 0.45 to 0.75, and no oxide of Hf or Zr could be checked. Other temperatures are nearly unchecked, and the cold values can be much lower still, as Si₃N₄'s was at 100 K.", "numerical_tests": "In tests on three to fourteen oxide cells each, other k-points, a higher cutoff or HSE06 moved the value at 300 K by under 2%. Twice the atoms moved Al₂O₃'s by 2%, and SiO₂'s by −1 ± 8%. VASP's force constants, with our own sum, agreed within 3% in two cells.", "cautions": ["Some of these results are doubtful; see the notes after them."], "at_300_k_w_per_m_k": 0.694, "its_standard_error_over_the_cells": 0.02, "by_cell_at_300_k_w_per_m_k": {"1": 0.612, "2": 0.729, "3": 0.645, "4": 0.716, "5": 0.714, "6": 0.747}, "thermal_diffusivity_at_300_k_mm2_per_s": 0.311, "by_temperature_w_per_m_k": {"100 K": 0.363, "150 K": 0.489, "200 K": 0.579, "250 K": 0.645, "300 K": 0.694, "400 K": 0.759, "500 K": 0.797, "600 K": 0.82}, "notes_on_the_results": {"cautions": ["In cells 3, 4 and 5, some interpolated modes away from Γ are imaginary, and are left out."]}}, "minimum_thermal_conductivity": {"method": "Cahill and Pohl's formula, for comparison, with the speeds of sound from Voigt's averages of VASP's r²SCAN+rVV10 elastic constants. For those a learned potential proposed how the ions follow a strain.", "known_error": "For about 75 oxides and nitrides, the value at 300 K was a median 1.0 times the measured one, and 0.7 to 1.6 for eight in ten. Such cells' Young's moduli average about a fifth under the measured ones, so the speeds are probably a tenth low.", "longitudinal_and_transverse_speeds_km_per_s": [4.08, 2.24], "at_300_k_w_per_m_k": 0.77, "at_high_temperature_w_per_m_k": 0.82}, "thermodynamics": {"method": "Our harmonic sums over the same r²SCAN+rVV10 modes of our DFT code, at constant volume.", "known_error": "They weren't checked against measurements. They leave out anharmonicity, expansion, the glass transition and the configurational entropy.", "heat_capacity_j_per_g_k": {"100 K": 0.129, "150 K": 0.19, "200 K": 0.237, "250 K": 0.272, "300 K": 0.299, "400 K": 0.335, "500 K": 0.356, "600 K": 0.369}, "vibrational_entropy_at_300_k_j_per_k_and_mole_of_atoms": 20.3, "zero_point_energy_mev_per_atom": 71.5}, "vibrations": {"method": "Our sums over the same harmonic r²SCAN+rVV10 modes and Allen–Feldman diffusivities of our DFT code, with the cells pooled. A participation ratio is 1 where all atoms share a mode's energy equally.", "known_error": "They weren't checked against measurements. In four cells of various glasses, VASP's wavenumbers agreed within about 5 cm⁻¹ (root mean square). So small a cell describes the lowest band poorly, and overstates a localised mode's participation ratio.", "columns": ["per cent of the modes", "their mean diffusivity in mm²/s", "per cent of the conductivity at 300 K", "their mean participation ratio at Γ", "per cent of the infrared intensity at Γ, by the Born charges of every cell"], "by_wavenumber_per_cm": {"0 to 100": [11.0, 0.512, 24.3, 0.25, 0.8], "100 to 200": [17.7, 0.334, 24.5, 0.35, 5.3], "200 to 300": [16.1, 0.295, 18.3, 0.38, 13.0], "300 to 400": [13.5, 0.281, 13.1, 0.35, 13.7], "400 to 500": [12.4, 0.21, 7.9, 0.27, 12.2], "500 to 600": [7.8, 0.182, 3.6, 0.18, 15.1], "600 to 700": [9.1, 0.229, 4.3, 0.21, 27.3], "700 to 800": [3.6, 0.201, 1.2, 0.18, 6.2], "800 to 900": [4.2, 0.385, 2.0, 0.23, 4.1], "900 to 1000": [4.1, 0.19, 0.8, 0.16, 2.2], "1000 to 1100": [0.5, 0.028, 0.0, 0.05, 0.2]}}, "dielectric_response": {"method": "Perturbation theory in r²SCAN+rVV10 by our DFT code, on a shifted 2×2×2 mesh, with the ions' part from the harmonic modes at Γ. One soft mode can dominate that part in a cell, so these are medians over every cell.", "known_error": "These weren't themselves checked against measurements. In 356 oxide cells both constants were a median 2% above those of a method in VASP, whose static constant erred by about 25% against measured oxides. That one was 1.6 to 1.8 times too high for five of nine films with much La or Zr, and only 0.4 to 0.6 of the four highest measured constants, those of Nb₂O₅, SrTa₂O₆, LaLuO₃ and a bismuth borate.", "electronic_dielectric_constant": 4.41, "static_dielectric_constant": 21.5, "mean_born_charges_e": {"O": -2.53, "Ta": 6.28, "Zr": 5.51}}, "run_times": ["r²SCAN+rVV10 relaxation, perturbation theory with a field and Allen–Feldman sums in our DFT code, 6 runs (97 to 100 atoms): 487 to 606 s each on 16 vCPUs (AMD EPYC)."]}